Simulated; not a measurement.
{"material": "amorphous Ta₀.₆Al₀.₄O₂.₁ on Si", "family": "amorphous insulators on silicon, germanium and other cubic channels", "design": {"channel": "Si", "host": "Ta", "guest": "Al", "share": 0.4, "nitrogen": 0}, "what": "one periodic stack of amorphous Ta₀.₆Al₀.₄O₂.₁ and Si(001), with two interfaces", "formula": "Al15Ta23O96Si88", "method": "A stack is periodic, with two abrupt interfaces on Si(001), and has no native oxide, interlayer, hydrogen or fixed charge. The insulator has just enough extra anions to take the electrons of the faces' cut bonds. The insulator was melted and quenched between the faces by the learned potential PET-MAD, with every mass set to 25 u, under restraints that keep the channel whole, its back bonds free of anions, the anions apart and the film unpolarised. Then r²SCAN relaxed it for up to about eight steps at one k-point, with the channel's inner planes held, and lined up the two sides by the potentials at their atoms. The insulator's edges are medians over 6 cells of the glass alone, which PET-MAD quenched and r²SCAN relaxed. They are from PBE0 with 1/ε∞ of exact exchange, in one snapshot of PET-MAD's zero-point and 300 K vibrations. The channel's edges are HSE06's at r²SCAN's lattice, with the valence edge raised as spin–orbit coupling raises r²SCAN's. The code is our DFT code, but for the channel's lattice and spin–orbit shift and the glass's ε∞, which are VASP's.", "check_against_measurements": {"summary": "This method failed its check, against internal photoemission from one group on 12 channels and photoemission from seven groups on silicon. Between channels, a change in the insulator's conduction edge over the channel's valence edge was 0.68 eV off (root mean square), where 0.5 was allowed and predicting no change gives 0.70. A change of insulator was 0.69 eV off for electrons, against 0.64, and 0.87 for holes, against 0.92. Without silica, both were about twice as far off as predicting no change. Against internal photoemission, the conduction edges of insulators other than silica lay 0.5 eV too low on silicon, on average, and 0.5 eV too high on germanium. Barriers for holes were 0.7 eV too high on average, and Al₂O₃'s and HfO₂'s on silicon 0.9 to 2.3 eV too high. Nine of the alloy channels weren't compared, SiGe among them. The channel's gap, which the barrier for electrons subtracts, is unchecked, as are the density, the permittivity and the bonds.", "properties": {}}, "caveats": ["The potential feels no long-range field, and it sets where the ions near the interface end up, and so the interface's dipole. Melting eight pairs again in r²SCAN moved their mean barriers by up to 0.7 eV, and the standard errors leave that out.", "A stack has a gap if r²SCAN gives it over 0.3 eV at its one k-point. The others are averaged in, and the mean is unsound if they are the majority.", "By our own rule, a cell is partly crystallised if its cations' strongest Bragg peak is over half a perfect crystal's. Glassy ones have 0.15 to 0.4 of it, and some lie between.", "The hybrid's gaps of these glasses can miss those of real films by about 2 eV either way. Silica's is 9.9 eV against a measured 8.9 (Afanas'ev and Stesmans, 2000)."], "against_photoemission": "This very pair wasn't compared. In the check's Ta₂O₅ on Si, the barrier for holes is 0.53 eV above one group's measured value. This design may miss by another amount.", "this_stack": {"electron_barrier_ev": 0.637, "hole_barrier_ev": 4.613, "r2scan_gap_at_one_k_point_ev": 0.314}, "mean_of_all_stacks": {"electron_barrier_ev": 0.922, "hole_barrier_ev": 4.327, "percent_with_a_gap": 100.0}, "partly_crystallised": false, "strongest_bragg_peak_of_the_cations": 0.259, "mean_atom_of_the_channel_faces": {"bonds_to_insulator_anions": 2.0, "bonds_to_insulator_cations": 0.0, "bonds_along_the_face": 0.0, "share_with_under_four_bonds": 0.0}, "largest_force_left_ev_angstrom": 0.087, "quench_ps": 14.4, "structure_from_learned_potential": {"lattice_angstrom": [[10.88, 0.0, 0.0], [0.0, 10.88, 0.0], [0.0, 0.0, 33.562]], "sites_fractional": [["Si", 0.9909, 0.9732, 0.4071], ["Si", 0.2704, 0.2776, 0.4085], ["Si", 0.0152, 0.5175, 0.4061], ["Si", 0.2252, 0.7197, 0.4086], ["Si", 0.5285, 0.0115, 0.4055], ["Si", 0.7386, 0.2179, 0.4021], ["Si", 0.4881, 0.4733, 0.406], ["Si", 0.7713, 0.7791, 0.4073], ["Si", 0.128, 0.3775, 0.3658], ["Si", 0.3776, 0.1269, 0.3689], ["Si", 0.1276, 0.8655, 0.3657], ["Si", 0.3776, 0.6216, 0.3678], ["Si", 0.6255, 0.3655, 0.3645], ["Si", 0.8854, 0.1151, 0.3644], ["Si", 0.6345, 0.8785, 0.3632], ["Si", 0.8732, 0.6282, 0.3669], ["Si", 0.0027, 0.2518, 0.3252], ["Si", 0.2521, 0.9995, 0.3268], ["Si", 0.9987, 0.7482, 0.3243], ["Si", 0.2519, 0.5023, 0.3247], ["Si", 0.4974, 0.2456, 0.3242], ["Si", 0.7542, 0.0024, 0.3226], ["Si", 0.5001, 0.7503, 0.326], ["Si", 0.7505, 0.4994, 0.3259], ["Si", 0.125, 0.125, 0.2836], ["Si", 0.375, 0.375, 0.2836], ["Si", 0.125, 0.625, 0.2836], ["Si", 0.375, 0.875, 0.2836], ["Si", 0.625, 0.125, 0.2836], ["Si", 0.875, 0.375, 0.2836], ["Si", 0.625, 0.625, 0.2836], ["Si", 0.875, 0.875, 0.2836], ["Si", 0.0, 0.0, 0.2431], ["Si", 0.25, 0.25, 0.2431], ["Si", 0.0, 0.5, 0.2431], ["Si", 0.25, 0.75, 0.2431], ["Si", 0.5, 0.0, 0.2431], ["Si", 0.75, 0.25, 0.2431], ["Si", 0.5, 0.5, 0.2431], ["Si", 0.75, 0.75, 0.2431], ["Si", 0.125, 0.375, 0.2026], ["Si", 0.375, 0.125, 0.2026], ["Si", 0.125, 0.875, 0.2026], ["Si", 0.375, 0.625, 0.2026], ["Si", 0.625, 0.375, 0.2026], ["Si", 0.875, 0.125, 0.2026], ["Si", 0.625, 0.875, 0.2026], ["Si", 0.875, 0.625, 0.2026], ["Si", 0.0, 0.25, 0.1621], ["Si", 0.25, 0.0, 0.1621], ["Si", 0.0, 0.75, 0.1621], ["Si", 0.25, 0.5, 0.1621], ["Si", 0.5, 0.25, 0.1621], ["Si", 0.75, 0.0, 0.1621], ["Si", 0.5, 0.75, 0.1621], ["Si", 0.75, 0.5, 0.1621], ["Si", 0.125, 0.125, 0.1216], ["Si", 0.375, 0.375, 0.1216], ["Si", 0.125, 0.625, 0.1216], ["Si", 0.375, 0.875, 0.1216], ["Si", 0.625, 0.125, 0.1216], ["Si", 0.875, 0.375, 0.1216], ["Si", 0.625, 0.625, 0.1216], ["Si", 0.875, 0.875, 0.1216], ["Si", 0.9977, 0.0013, 0.0788], ["Si", 0.2506, 0.2522, 0.0836], ["Si", 0.9907, 0.5052, 0.0818], ["Si", 0.2472, 0.7545, 0.0809], ["Si", 0.5042, 0.9946, 0.0811], ["Si", 0.7498, 0.2536, 0.0786], ["Si", 0.5019, 0.4959, 0.0812], ["Si", 0.7451, 0.7567, 0.0787], ["Si", 0.1196, 0.3754, 0.0466], ["Si", 0.3783, 0.1261, 0.0458], ["Si", 0.1258, 0.8781, 0.0374], ["Si", 0.3723, 0.621, 0.0443], ["Si", 0.6238, 0.3791, 0.0364], ["Si", 0.8738, 0.1285, 0.0369], ["Si", 0.6219, 0.88, 0.0341], ["Si", 0.8707, 0.6316, 0.0386], ["Si", 0.0304, 0.2358, 0.0021], ["Si", 0.2413, 0.0299, 0.0025], ["Si", 0.0169, 0.7331, 0.998], ["Si", 0.2199, 0.519, 0.0071], ["Si", 0.5091, 0.2273, 0.0016], ["Si", 0.7293, 0.0336, 0.9933], ["Si", 0.5014, 0.7248, 0.0008], ["Si", 0.7231, 0.535, 0.9969], ["Ta", 0.7478, 0.2156, 0.7215], ["Ta", 0.0445, 0.8397, 0.6797], ["Al", 0.1045, 0.3201, 0.8085], ["O", 0.5467, 0.6392, 0.59], ["O", 0.8206, 0.1154, 0.5207], ["O", 0.41, 0.8421, 0.6018], ["O", 0.2708, 0.7759, 0.4504], ["O", 0.6876, 0.3459, 0.8193], ["O", 0.0982, 0.2345, 0.671], ["O", 0.2575, 0.057, 0.8813], ["O", 0.4767, 0.7116, 0.8008], ["O", 0.2781, 0.3826, 0.5911], ["O", 0.7777, 0.3653, 0.7465], ["Al", 0.132, 0.3856, 0.9356], ["Al", 0.2263, 0.5336, 0.5975], ["Al", 0.4449, 0.1364, 0.6904], ["Ta", 0.7999, 0.4534, 0.7976], ["O", 0.4063, 0.8763, 0.5241], ["O", 0.0575, 0.0275, 0.4453], ["O", 0.1336, 0.1296, 0.9922], ["Ta", 0.7142, 0.5011, 0.897], ["O", 0.8414, 0.4963, 0.8599], ["Ta", 0.4657, 0.7546, 0.748], ["O", 0.9703, 0.4153, 0.808], ["Ta", 0.1374, 0.042, 0.8411], ["O", 0.2373, 0.003, 0.7978], ["O", 0.6417, 0.7195, 0.7298], ["O", 0.6715, 0.317, 0.5039], ["Ta", 0.6437, 0.9971, 0.8033], ["O", 0.4161, 0.2174, 0.6465], ["O", 0.2464, 0.4539, 0.9654], ["O", 0.9371, 0.5037, 0.6725], ["O", 0.6069, 0.6189, 0.8779], ["O", 0.5528, 0.0824, 0.5088], ["Al", 0.0272, 0.5086, 0.8552], ["Ta", 0.9516, 0.1601, 0.6512], ["O", 0.4779, 0.9293, 0.4412], ["O", 0.203, 0.2367, 0.4482], ["O", 0.6393, 0.1137, 0.4267], ["O", 0.6998, 0.0854, 0.8592], ["O", 0.0865, 0.2028, 0.8431], ["Ta", 0.3769, 0.8555, 0.6549], ["O", 0.8244, 0.8135, 0.8918], ["O", 0.5662, 0.52, 0.4431], ["O", 0.4287, 0.3333, 0.8476], ["O", 0.1246, 0.6299, 0.9952], ["Ta", 0.9207, 0.9891, 0.7537], ["O", 0.4518, 0.7226, 0.68], ["O", 0.157, 0.2431, 0.7668], ["O", 0.5809, 0.8905, 0.9226], ["O", 0.7577, 0.0901, 0.7654], ["Al", 0.9539, 0.1925, 0.5433], ["Ta", 0.5696, 0.2391, 0.8523], ["O", 0.1207, 0.6162, 0.4201], ["O", 0.2957, 0.6306, 0.5622], ["O", 0.7574, 0.5509, 0.4987], ["O", 0.0134, 0.6709, 0.8536], ["O", 0.7838, 0.0101, 0.9484], ["O", 0.1718, 0.753, 0.9137], ["O", 0.9471, 0.749, 0.6394], ["O", 0.4029, 0.7837, 0.8745], ["O", 0.3133, 0.0201, 0.9592], ["Ta", 0.3451, 0.1497, 0.9215], ["O", 0.294, 0.0327, 0.4865], ["O", 0.064, 0.5405, 0.5961], ["O", 0.6117, 0.6313, 0.9872], ["O", 0.5519, 0.3717, 0.5875], ["O", 0.7014, 0.7391, 0.4469], ["O", 0.0615, 0.4814, 0.9035], ["Ta", 0.3297, 0.6965, 0.9138], ["Ta", 0.4108, 0.279, 0.5958], ["O", 0.4223, 0.2505, 0.963], ["O", 0.5824, 0.1894, 0.7131], ["O", 0.7947, 0.2313, 0.6666], ["Ta", 0.7852, 0.7253, 0.7573], ["O", 0.0878, 0.6932, 0.7041], ["O", 0.4915, 0.1404, 0.894], ["O", 0.3326, 0.8595, 0.7334], ["O", 0.5518, 0.9165, 0.7662], ["O", 0.1794, 0.4384, 0.8348], ["Al", 0.4051, 0.0415, 0.5258], ["O", 0.7995, 0.8759, 0.7869], ["O", 0.6278, 0.8705, 0.8436], ["O", 0.2014, 0.8733, 0.6572], ["O", 0.4056, 0.5907, 0.7374], ["O", 0.9201, 0.3478, 0.5265], ["O", 0.5377, 0.1357, 0.8068], ["Ta", 0.1959, 0.2914, 0.715], ["O", 0.8908, 0.8336, 0.7207], ["O", 0.3815, 0.3749, 0.4194], ["Al", 0.6124, 0.5069, 0.6098], ["O", 0.9495, 0.1875, 0.5972], ["O", 0.4669, 0.9871, 0.672], ["Al", 0.0144, 0.5553, 0.7155], ["Al", 0.5355, 0.7378, 0.8488], ["O", 0.5184, 0.6705, 0.5094], ["Ta", 0.7116, 0.9464, 0.8995], ["O", 0.3037, 0.1241, 0.7182], ["Al", 0.1524, 0.1131, 0.4774], ["Ta", 0.403, 0.5342, 0.6834], ["Ta", 0.6902, 0.1571, 0.489], ["Al", 0.2452, 0.9917, 0.7459], ["O", 0.2821, 0.5713, 0.6459], ["O", 0.6188, 0.134, 0.9873], ["O", 0.9943, 0.0197, 0.8], ["O", 0.2469, 0.2951, 0.9062], ["O", 0.7991, 0.26, 0.4456], ["Ta", 0.83, 0.4059, 0.4851], ["O", 0.0156, 0.3055, 0.9603], ["O", 0.1136, 0.4373, 0.7253], ["O", 0.945, 0.462, 0.4454], ["O", 0.7689, 0.5092, 0.9503], ["O", 0.0849, 0.1439, 0.522], ["O", 0.8786, 0.8791, 0.4196], ["O", 0.3438, 0.54, 0.8932], ["Al", 0.2997, 0.4069, 0.8686], ["Ta", 0.9991, 0.7809, 0.8959], ["O", 0.7276, 0.6127, 0.7989], ["O", 0.9663, 0.9923, 0.6545], ["O", 0.8973, 0.5881, 0.7505], ["Ta", 0.4389, 0.719, 0.556], ["O", 0.0402, 0.932, 0.8738], ["O", 0.9688, 0.7684, 0.9538], ["Ta", 0.9254, 0.5828, 0.6248], ["O", 0.3825, 0.1426, 0.5641], ["O", 0.917, 0.1325, 0.7188], ["O", 0.6419, 0.3498, 0.8953], ["O", 0.3426, 0.3746, 0.7015], ["O", 0.0884, 0.9556, 0.728], ["O", 0.5482, 0.492, 0.659], ["Al", 0.3579, 0.887, 0.472], ["O", 0.41, 0.737, 0.9621], ["O", 0.7729, 0.5319, 0.6066], ["Al", 0.6307, 0.6269, 0.4754]]}, "structure_after_r2scan": {"lattice_angstrom": [[10.88, 0.0, 0.0], [0.0, 10.88, 0.0], [0.0, 0.0, 33.562]], "sites_fractional": [["Si", 0.9886, 0.9732, 0.4062], ["Si", 0.2705, 0.2787, 0.4075], ["Si", 0.0137, 0.5194, 0.4051], ["Si", 0.2236, 0.719, 0.4074], ["Si", 0.5266, 0.0138, 0.404], ["Si", 0.7365, 0.2196, 0.4004], ["Si", 0.4881, 0.4708, 0.4042], ["Si", 0.7696, 0.7814, 0.4056], ["Si", 0.1265, 0.3779, 0.3659], ["Si", 0.3758, 0.1278, 0.3683], ["Si", 0.1262, 0.8657, 0.3655], ["Si", 0.3773, 0.6217, 0.3678], ["Si", 0.6246, 0.3655, 0.363], ["Si", 0.8848, 0.1163, 0.3643], ["Si", 0.6324, 0.8798, 0.3624], ["Si", 0.8716, 0.6291, 0.3665], ["Si", 0.0027, 0.2522, 0.3249], ["Si", 0.2512, 0.9988, 0.3263], ["Si", 0.9982, 0.7481, 0.3239], ["Si", 0.2513, 0.502, 0.3246], ["Si", 0.4965, 0.2444, 0.3234], ["Si", 0.754, 0.0029, 0.3222], ["Si", 0.4991, 0.7498, 0.3255], ["Si", 0.7508, 0.4998, 0.3251], ["Si", 0.125, 0.125, 0.2836], ["Si", 0.375, 0.375, 0.2836], ["Si", 0.125, 0.625, 0.2836], ["Si", 0.375, 0.875, 0.2836], ["Si", 0.625, 0.125, 0.2836], ["Si", 0.875, 0.375, 0.2836], ["Si", 0.625, 0.625, 0.2836], ["Si", 0.875, 0.875, 0.2836], ["Si", 0.0, 0.0, 0.2431], ["Si", 0.25, 0.25, 0.2431], ["Si", 0.0, 0.5, 0.2431], ["Si", 0.25, 0.75, 0.2431], ["Si", 0.5, 0.0, 0.2431], ["Si", 0.75, 0.25, 0.2431], ["Si", 0.5, 0.5, 0.2431], ["Si", 0.75, 0.75, 0.2431], ["Si", 0.125, 0.375, 0.2026], ["Si", 0.375, 0.125, 0.2026], ["Si", 0.125, 0.875, 0.2026], ["Si", 0.375, 0.625, 0.2026], ["Si", 0.625, 0.375, 0.2026], ["Si", 0.875, 0.125, 0.2026], ["Si", 0.625, 0.875, 0.2026], ["Si", 0.875, 0.625, 0.2026], ["Si", 0.0, 0.25, 0.1621], ["Si", 0.25, 0.0, 0.1621], ["Si", 0.0, 0.75, 0.1621], ["Si", 0.25, 0.5, 0.1621], ["Si", 0.5, 0.25, 0.1621], ["Si", 0.75, 0.0, 0.1621], ["Si", 0.5, 0.75, 0.1621], ["Si", 0.75, 0.5, 0.1621], ["Si", 0.125, 0.125, 0.1216], ["Si", 0.375, 0.375, 0.1216], ["Si", 0.125, 0.625, 0.1216], ["Si", 0.375, 0.875, 0.1216], ["Si", 0.625, 0.125, 0.1216], ["Si", 0.875, 0.375, 0.1216], ["Si", 0.625, 0.625, 0.1216], ["Si", 0.875, 0.875, 0.1216], ["Si", 0.9991, 0.0002, 0.0789], ["Si", 0.2501, 0.2524, 0.0838], ["Si", 0.991, 0.5053, 0.0819], ["Si", 0.2477, 0.7538, 0.0807], ["Si", 0.5034, 0.9952, 0.0811], ["Si", 0.7502, 0.2526, 0.079], ["Si", 0.5019, 0.4964, 0.0813], ["Si", 0.7456, 0.7557, 0.0787], ["Si", 0.1189, 0.3751, 0.0468], ["Si", 0.378, 0.1277, 0.0456], ["Si", 0.1273, 0.8778, 0.0366], ["Si", 0.3713, 0.6195, 0.0438], ["Si", 0.6252, 0.379, 0.0366], ["Si", 0.8737, 0.1268, 0.0373], ["Si", 0.6205, 0.8781, 0.0343], ["Si", 0.8724, 0.6321, 0.038], ["Si", 0.0281, 0.2359, 0.003], ["Si", 0.2403, 0.0329, 0.0027], ["Si", 0.0201, 0.7317, 0.9974], ["Si", 0.2194, 0.5164, 0.0071], ["Si", 0.5114, 0.2278, 0.0023], ["Si", 0.7273, 0.0317, 0.9951], ["Si", 0.5031, 0.7223, 0.0012], ["Si", 0.7247, 0.5342, 0.9975], ["Ta", 0.7583, 0.2131, 0.7205], ["Ta", 0.0502, 0.8385, 0.6772], ["Al", 0.1144, 0.3168, 0.8073], ["O", 0.5475, 0.6349, 0.5853], ["O", 0.8169, 0.1179, 0.5193], ["O", 0.4134, 0.835, 0.6], ["O", 0.27, 0.7763, 0.4491], ["O", 0.6915, 0.3412, 0.8194], ["O", 0.1068, 0.2309, 0.6687], ["O", 0.2838, 0.0582, 0.8766], ["O", 0.4878, 0.714, 0.7985], ["O", 0.2861, 0.3813, 0.591], ["O", 0.7864, 0.3623, 0.7466], ["Al", 0.1316, 0.3782, 0.9371], ["Al", 0.2307, 0.5314, 0.5952], ["Al", 0.4558, 0.1334, 0.688], ["Ta", 0.8047, 0.4463, 0.7984], ["O", 0.4082, 0.8764, 0.5226], ["O", 0.0543, 0.0274, 0.4447], ["O", 0.1335, 0.1326, 0.9915], ["Ta", 0.719, 0.5019, 0.8973], ["O", 0.8463, 0.4912, 0.8597], ["Ta", 0.4786, 0.7542, 0.7457], ["O", 0.9764, 0.4075, 0.8078], ["Ta", 0.1596, 0.0368, 0.8388], ["O", 0.2528, 0.9969, 0.794], ["O", 0.6531, 0.7185, 0.7282], ["O", 0.6692, 0.3193, 0.5028], ["Ta", 0.6501, 0.9985, 0.8019], ["O", 0.4294, 0.222, 0.6457], ["O", 0.2472, 0.4483, 0.9656], ["O", 0.9366, 0.508, 0.6705], ["O", 0.6147, 0.6196, 0.8764], ["O", 0.5481, 0.0891, 0.5075], ["Al", 0.032, 0.503, 0.8547], ["Ta", 0.9593, 0.1592, 0.6486], ["O", 0.4759, 0.9353, 0.4406], ["O", 0.2042, 0.236, 0.4474], ["O", 0.637, 0.1161, 0.425], ["O", 0.7097, 0.0855, 0.8578], ["O", 0.1026, 0.1958, 0.8408], ["Ta", 0.3831, 0.8536, 0.6527], ["O", 0.8388, 0.8255, 0.889], ["O", 0.5723, 0.5133, 0.4409], ["O", 0.4274, 0.3164, 0.8512], ["O", 0.1253, 0.6264, 0.9932], ["Ta", 0.9308, 0.9856, 0.7529], ["O", 0.4643, 0.7218, 0.6769], ["O", 0.1693, 0.2466, 0.7647], ["O", 0.5898, 0.8734, 0.9184], ["O", 0.7695, 0.0875, 0.7651], ["Al", 0.95, 0.1963, 0.5404], ["Ta", 0.575, 0.2317, 0.8549], ["O", 0.1192, 0.6167, 0.42], ["O", 0.2944, 0.6279, 0.559], ["O", 0.7534, 0.5551, 0.4981], ["O", 0.0176, 0.6652, 0.8537], ["O", 0.7804, 0.0077, 0.9494], ["O", 0.1798, 0.7419, 0.913], ["O", 0.9527, 0.7484, 0.6373], ["O", 0.4045, 0.7756, 0.8723], ["O", 0.3111, 0.0228, 0.9582], ["Ta", 0.3544, 0.1486, 0.9218], ["O", 0.2893, 0.0312, 0.4867], ["O", 0.0691, 0.5372, 0.5953], ["O", 0.6126, 0.6288, 0.9867], ["O", 0.5589, 0.3667, 0.5841], ["O", 0.6966, 0.7413, 0.4449], ["O", 0.0698, 0.4704, 0.9021], ["Ta", 0.3386, 0.6884, 0.9132], ["Ta", 0.4179, 0.2762, 0.5943], ["O", 0.4278, 0.2513, 0.9622], ["O", 0.5938, 0.1815, 0.7116], ["O", 0.8059, 0.2322, 0.6658], ["Ta", 0.7957, 0.7219, 0.757], ["O", 0.0958, 0.692, 0.7013], ["O", 0.5104, 0.1309, 0.8973], ["O", 0.3453, 0.8588, 0.7288], ["O", 0.5631, 0.9188, 0.763], ["O", 0.1866, 0.4349, 0.8342], ["Al", 0.4029, 0.0419, 0.5245], ["O", 0.811, 0.8722, 0.7861], ["O", 0.6324, 0.8715, 0.841], ["O", 0.2068, 0.871, 0.6547], ["O", 0.4186, 0.5911, 0.7346], ["O", 0.9157, 0.3517, 0.5253], ["O", 0.543, 0.1336, 0.8071], ["Ta", 0.2056, 0.2911, 0.7124], ["O", 0.9003, 0.8331, 0.7194], ["O", 0.3809, 0.3758, 0.4195], ["Al", 0.6169, 0.5046, 0.6049], ["O", 0.9518, 0.1886, 0.595], ["O", 0.4743, 0.987, 0.6673], ["Al", 0.0203, 0.5551, 0.7126], ["Al", 0.5413, 0.7391, 0.848], ["O", 0.5119, 0.6666, 0.5051], ["Ta", 0.7181, 0.9475, 0.8995], ["O", 0.3137, 0.1223, 0.7154], ["Al", 0.1499, 0.1138, 0.4758], ["Ta", 0.4121, 0.5366, 0.68], ["Ta", 0.6868, 0.1602, 0.4873], ["Al", 0.2547, 0.9887, 0.7422], ["O", 0.2892, 0.5743, 0.6434], ["O", 0.6182, 0.1324, 0.9872], ["O", 0.0115, 0.0137, 0.798], ["O", 0.246, 0.2868, 0.9077], ["O", 0.794, 0.2642, 0.4444], ["Ta", 0.8252, 0.4103, 0.4837], ["O", 0.0097, 0.3057, 0.961], ["O", 0.1172, 0.4342, 0.7209], ["O", 0.9415, 0.4653, 0.4446], ["O", 0.7719, 0.5084, 0.9505], ["O", 0.0828, 0.148, 0.5204], ["O", 0.8761, 0.8802, 0.4194], ["O", 0.354, 0.5304, 0.8939], ["Al", 0.2994, 0.399, 0.8705], ["Ta", 0.0105, 0.7795, 0.895], ["O", 0.7349, 0.6064, 0.7971], ["O", 0.9713, 0.9909, 0.6523], ["O", 0.9114, 0.5911, 0.7496], ["Ta", 0.4379, 0.7158, 0.5519], ["O", 0.0665, 0.9259, 0.8719], ["O", 0.9748, 0.7671, 0.9521], ["Ta", 0.9285, 0.5831, 0.6221], ["O", 0.3831, 0.1365, 0.565], ["O", 0.9241, 0.1279, 0.7173], ["O", 0.6456, 0.3508, 0.8945], ["O", 0.3498, 0.3782, 0.6997], ["O", 0.0983, 0.953, 0.7253], ["O", 0.5541, 0.4908, 0.6547], ["Al", 0.3553, 0.8888, 0.4702], ["O", 0.4159, 0.7365, 0.9611], ["O", 0.7763, 0.5334, 0.6036], ["Al", 0.6294, 0.6259, 0.4722]]}, "definitions": "The barrier for holes is the channel's valence edge less the insulator's, and that for electrons is the insulator's conduction edge less the channel's. By our own rule, the glass's valence edge passes over one filled level for every 20 anions, which in oxides usually puts it 0.2 to 0.7 eV under the highest, and with nitrogen can put it further. Its conduction edge passes over up to as many empty levels that are spread over fewer than ten atoms.", "run_times": ["r²SCAN and HSE06 on the channel's crystal in our DFT code (8 atoms): 26 s on 16 vCPUs (Intel Xeon).", "melt, quench and vibrations of the glass with PET-MAD, 6 runs (105 atoms): 1,544 to 1,998 s each on 4 vCPUs (AMD EPYC, Intel Xeon).", "r²SCAN relaxation of the glass in our DFT code, 6 runs (105 atoms): 143 to 488 s each on 16 vCPUs (AMD EPYC).", "levels of the glass in our DFT code, once with HSE06 and twice with dielectric-dependent PBE0, 6 runs (105 atoms): 181 to 343 s each on 16 vCPUs (AMD EPYC).", "melt and quench of the insulator on the channel with PET-MAD, 10 runs (222 atoms): 1,376 to 5,538 s each on 16 vCPUs (AMD EPYC).", "r²SCAN relaxation of the stack in our DFT code, 10 runs (222 atoms): 93 to 482 s each on 16 vCPUs (AMD EPYC, Intel Xeon)."]}